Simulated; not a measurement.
{"formula": "Ca5CuO6", "space_group": "C2/m", "property": "orbital make-up of the electronic states", "method": {"name": "r²SCAN+U (U = 3 eV on Cu), with Löwdin's projections of the states", "program": "our DFT code", "known_error": "In our tests on eleven compounds of Cr to Ni, VASP's U, which acts on other orbitals than our DFT code's, gave the d states 1 to 9 points more of the valence edge, in one made the lowest empty state another band's, and moved the d states' centre up by up to 0.4 eV and the anion's p down by up to 0.6 in the five where those were compared, while another choice of orbitals often changes a share by 10 to 60% of itself."}, "notes": ["Our DFT code projects the states on free atoms' orbitals, made orthogonal by Löwdin's method, and our own script averages over energy, so counts and shares are approximate.", "A shell's centre is the mean energy of the middle 80% of its filled states, over all its element's atoms, and its marks are the means around their 10% and 90% points. Its count includes its share of the bonds, so a formally empty shell has one too.", "What a shell has below the lowest energy that is counted, as in the 2s bands of N, O and F, is left out, so its count can be short.", "Energies are from the valence-band top, and states are counted down to −12 eV. A shell may have gaps between its marks, so its centre is a mean and needn't be a level. Weight in a distant band can pull a mark far out, and the centre too.", "The U lowers the filled states of the shell that it acts on and raises the empty ones, so these figures depend on its size.", "The shares of the highest filled and the lowest empty state are means over any states that are degenerate with them. Those within 0.3 eV can differ, since a flatter band nearby can outweigh that state.", "The rest of the states lies in shells that aren't named, such as most elements' outer s, or in no orbital, as between the atoms. Most metals' empty p shells aren't projected on, so their neighbours' counts and shares take in part of that weight.", "The empty d shell of Ca is projected on for the shares, and not for the counts.", "The d shell of Ca is wide enough to take in part of the neighbours' states, so its weight in the filled states can be too high.", "The remaining notes are on the crystal's structure and ground state.", "In our tests on ten oxides and oxychlorides of divalent Cu, the gap in r²SCAN with a U missed measured ones by 0.4 eV on average, and was from 1.0 too narrow to 0.4 too wide.", "r²SCAN+U can choose the wrong magnetic order, or give one to a crystal that really has none."], "caution": "The crystal's structure or ground state is in some doubt; see the notes after the results.", "values": {"filled_shells": {"Cu 3d": {"electrons_per_atom": 9.3, "centre_eV": -3.4, "lower_mark_eV": -4.6, "upper_mark_eV": -1.4}, "O 2p": {"electrons_per_atom": 5.4, "centre_eV": -1.45, "lower_mark_eV": -2.8, "upper_mark_eV": -0.5}}, "shares_within_0.3_eV_of_the_valence_band_top_percent": {"O 2p": 75, "Cu 3d": 18, "Ca 3d": 4, "the rest": 3}, "shares_within_0.3_eV_of_the_conduction_band_bottom_percent": {"Cu 3d": 63, "O 2p": 30, "Ca 3d": 3, "the rest": 5}, "shares_of_the_highest_filled_state_percent": {"O 2p": 74, "Cu 3d": 19, "Ca 3d": 5, "the rest": 2}, "shares_of_the_lowest_empty_state_percent": {"Cu 3d": 63, "O 2p": 29, "Ca 3d": 3, "the rest": 5}}, "structure": {"cell": {"a": 5.714, "b": 10.104, "c": 5.705, "beta": 107.72}, "sites": [["Ca", "2a", 0, 0, 0], ["Ca", "4g", 0, 0.3359, 0], ["Ca", "4h", 0, 0.1696, 0.5], ["Cu", "2d", 0, 0.5, 0.5], ["O", "4i", 0.2743, 0, 0.7229], ["O", "8j", 0.2435, 0.1659, 0.2433]], "relaxed_in": "r²SCAN+U (U = 3 eV on Cu)", "starting_structure": "a calculated one from the Alexandria database"}, "ground_state": {"method": "r²SCAN+U", "program": "our DFT code", "energy_above_hull_meV_per_atom": 79, "magnetic_order": "antiferromagnetic"}, "notes_on_the_results": {"notes": ["The remaining notes are on the crystal's structure and ground state.", "The electrons with a U may settle in several states, and this is the lowest that a search found in this cell."]}, "run_times": {"this_property": ["Our DFT code, r²SCAN+U single point with density of states, 2 runs (24 atoms, 80 k-points, 640-point k-mesh for the density of states, spin-polarised): 97 to 99 s each on 16 vCPUs (AMD EPYC).", "Of these, the runs added for the analysis of the shells (methods run: r²SCAN+U) used 26 vCPU-minutes.", "Of these, the runs added for the analysis of the band edges (methods run: r²SCAN+U) used 26 vCPU-minutes.", "A calculation may also rest on runs that weren't added for it."]}}